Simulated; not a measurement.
{"formula": "Rb6VCl8", "space_group": "Fm-3m", "property": "relaxed structure and formation energy", "method": {"name": "r²SCAN+U+rVV10 (U = 1 eV on V)", "program": "dft", "known_error": "On oxides and halides with a U in our tests, it missed measured formation enthalpies by 0.03 eV per atom and volumes by 2% on average. Its competing phases and elements may have used any of our builds. Put on one zero, their energies agreed within 0.13 meV per atom in nine of ten, but about one magnetic run in fifty ended in another state."}, "notes": ["A learned potential took the relaxation's first steps, and DFT finished it. No distortion of lower symmetry was looked for, except any that an order of spins or orbitals brings, so the crystal may be unstable against one.", "The hull is built from a list of measured and predicted phases of these elements, in the same method. Most of those were relaxed by a learned potential and then loosely by DFT, which in a few left the potential's cell as it was.", "The energies of the metals with a U, and of O₂, F₂ and Cl₂, each have a shift that is fitted to measured formation enthalpies.", "A label such as Cl1 counts that element's sites, in the structure's order.", "The formation energy is relative to bcc Rb, V's fitted energy and Cl₂'s fitted energy.", "Our list of phases has no other structure of this formula, so none was compared.", "In our tests on five chlorides and bromides, the gap in r²SCAN with a U was up to 1.5 eV too narrow.", "r²SCAN+U+rVV10 can choose the wrong magnetic order, or give one to a crystal that really has none."], "caution": "Some of these results are doubtful; see the notes after them.", "values": {"formation_energy_eV_per_atom": -2.085, "energy_above_hull_meV_per_atom": 42, "band_gap_eV": 2.74, "gap_is_direct": false, "least_direct_gap_eV": 2.8, "density_g_per_cm3": 2.67, "volume_Å3_per_atom": 35.16, "magnetic_order": "ferromagnetic", "kind_of_order_is_decided_in_this_method": false, "net_moment_μB_per_formula_unit": 3.0, "dimensions_of_bonding": 3, "is_polar": false, "nearest_neighbours_Å": {"V–Cl": 2.56, "Rb–Cl": 3.21}, "neighbours": {"Rb": "6 Cl (2 at 3.21 and 4 at 3.27 Å) [RbCl₆ octahedron, angles 67 to 113°]", "V": "6 Cl at 2.56 Å [VCl₆ octahedron]", "Cl1": "6 Rb at 3.21 Å", "Cl2": "1 V at 2.56 Å and 4 Rb at 3.27 Å"}, "lowest_mixture_of_other_formulas": [{"formula": "RbCl", "space_group": "Pm-3m", "share_of_atoms": 0.667, "formation_energy_eV_per_atom": -2.226, "structure_is_from": "the Materials Project"}, {"formula": "RbVCl3", "space_group": "P6_3/mmc", "share_of_atoms": 0.333, "formation_energy_eV_per_atom": -1.929, "structure_is_from": "the Materials Project"}], "energy_above_that_mixture_meV_per_atom": 42}, "structure": {"cell": {"a": 12.825}, "sites": [["Rb", "24d", 0, 0.25, 0.25], ["V", "4a", 0, 0, 0], ["Cl", "8c", 0.25, 0.25, 0.25], ["Cl", "24e", 0.1997, 0, 0]], "relaxed_in": "r²SCAN+U+rVV10 (U = 1 eV on V)", "before_relaxation": {"source": "a guess, made by putting other elements into another crystal's structure, and relaxing or resizing it with learned potentials", "space_group": "Fm-3m", "cell": {"a": 12.929}, "sites": [["Rb", "24d", 0, 0.25, 0.25], ["V", "4a", 0, 0, 0], ["Cl", "8c", 0.25, 0.25, 0.25], ["Cl", "24e", 0.1995, 0, 0]]}}, "notes_on_the_results": {"notes": ["The RbCl in the mixture lies 5 meV per atom below its usual form, which is in space group Fm-3m (COD 9009736).", "The relaxed crystal is itself among the listed phases, one built by analogy with a form of Li₆VCl₈.", "The magnetic order is undecided, since the lowest states are too close to rank with confidence. The spins lie 9.1 Å or more apart and hardly couple, so they would be paramagnetic at all but the lowest temperatures.", "Occupations of the d shells' natural orbitals, out of 1 for each spin, with U = 1 eV on V: V, majority 0.99 × 3, 0.14 × 2 and minority 0.11 × 2, 0.03 × 3.", "The band gap is indirect, from X to Γ. Both edges of the gap belong to the majority spin. The least direct gap within one spin lies at Γ."]}, "run_times": {"relaxation_and_ground_state": ["The learned potential PET-OMat, first guess at the structure, which DFT may not use (15 atoms): 13 s on 4 vCPUs (AMD EPYC).", "r²SCAN+U+rVV10 single point, 4 runs (spin-polarised): from 18 s (15 atoms, 32 k-points, light settings) to 31 s (30 atoms, 8 k-points, light settings) on 4 vCPUs (Intel Xeon), summing to 1.7 min.", "r²SCAN+U+rVV10 single point (30 atoms, 16 k-points, spin-polarised, light settings): 11 s on 16 vCPUs (Intel Xeon).", "r²SCAN+U+rVV10 relaxation, 3 runs (spin-polarised): from 11 s (15 atoms, 4×4×4 k-mesh, 2 steps) to 14 s (30 atoms, 32 k-points, 2 steps) on 16 vCPUs, summing to 39 s.", "r²SCAN+U+rVV10 single point (15 atoms, 16 k-points, light settings): 43 s on 4 vCPUs (Intel Xeon).", "r²SCAN+U+rVV10 single point with band energies, 3 runs (15 atoms, 4×4×4 k-mesh, spin-polarised): from 20 s (bands at 22 k-points) to 28 s (bands at 12 k-points) on 16 vCPUs (Intel Xeon), summing to 69 s.", "Together these used 42 vCPU-minutes."]}}